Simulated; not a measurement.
{"formula": "CsFe2P5O16", "space_group": "Pc", "property": "magnetic ground state among collinear orders", "method": {"name": "r²SCAN+U (U = 2.5 eV on Fe)", "program": "dft", "known_error": "On oxides and halides with a U in our tests, it told rightly whether a magnet has a net moment or is an antiferromagnet in 158 of 184, missed measured ordered moments by 0.3 μB on average, and gave an order to 10 of 11 that really have none. Its competing phases and elements may have used any of our builds. Put on one zero, their energies agreed within 0.13 meV per atom in nine of ten, but about one magnetic run in fifty ended in another state."}, "notes": ["The moments are spins alone, and a site's is that within a sphere whose radius is about 0.4 of its atom's shortest bond.", "A label such as Fe1 counts that element's sites, in the structure's order.", "In our tests on oxides, the gap in r²SCAN with a U missed measured ones by 0.5 eV on average, and was about as often too wide as too narrow."], "caution": "Some of these results are doubtful; see the notes after them.", "structure": {"cell": {"a": 7.554, "b": 9.416, "c": 10.333, "beta": 112.08}, "sites": [["Cs", "2a", -0.0084, 0.1975, -0.0045], ["Fe", "2a", 0.0561, 0.3694, 0.5995], ["Fe", "2a", 0.6128, 0.1407, 0.2069], ["P", "2a", 0.3734, 0.14, 0.6115], ["P", "2a", 0.4198, 0.2962, 0.8662], ["P", "2a", 0.4727, 0.4581, 0.2278], ["P", "2a", 0.7065, 0.1268, 0.5404], ["P", "2a", 0.8663, 0.4171, 0.2661], ["O", "2a", 0.1776, 0.2009, 0.5453], ["O", "2a", 0.2061, 0.3, 0.8038], ["O", "2a", 0.3029, 0.4807, 0.6142], ["O", "2a", 0.3783, 0.0178, 0.1357], ["O", "2a", 0.471, 0.3028, 0.2586], ["O", "2a", 0.4929, 0.2148, 0.7586], ["O", "2a", 0.4933, 0.1815, 0.5218], ["O", "2a", 0.5056, 0.4524, 0.8684], ["O", "2a", 0.5157, 0.2331, 0.0063], ["O", "2a", 0.6584, 0.4939, 0.1971], ["O", "2a", 0.6886, 0.0679, 0.3994], ["O", "2a", 0.7564, 0.0116, 0.6515], ["O", "2a", 0.8375, 0.2581, 0.2488], ["O", "2a", 0.8334, 0.2555, 0.5871], ["O", "2a", 0.9446, 0.4632, 0.4172], ["O", "2a", 0.9776, 0.4682, 0.1813]], "relaxed_in": "r²SCAN+U (U = 2.5 eV on Fe)", "starting_structure": "a calculated one from the Materials Project"}, "values": {"magnetic_order": "antiferromagnetic", "kind_of_order_is_decided_in_this_method": true, "net_moment_μB_per_formula_unit": 0.0, "site_moments_μB": {"Fe1": [4.05, -4.05], "Fe2": [4.03, -4.03], "O1": [0.05, -0.05], "O2": [0.05, -0.05], "O3": [0.04, -0.04], "O4": [0.06, -0.06], "O5": [0.06, -0.06], "O9": [0.04, -0.04], "O11": [0.08, -0.08], "O12": [0.06, -0.06], "O13": [0.08, -0.08], "O14": [0.07, -0.07], "O15": [0.08, -0.08], "O16": [0.06, -0.06]}, "list_of_orders": [{"order": "the ground state's order (spins opposed in none of the Fe1–Fe2 pairs at 4.70 Å, all of the Fe1–Fe1 pairs at 5.72 Å, all of the Fe2–Fe2 pairs at 5.81 Å and all of the Fe1–Fe2 pairs at 6.05 Å)", "energy_meV_per_magnetic_atom": -11.0}, {"order": "spins opposed in all of the Fe1–Fe2 pairs at 4.70 Å, none of the Fe1–Fe1 pairs at 5.72 Å, none of the Fe2–Fe2 pairs at 5.81 Å and all of the Fe1–Fe2 pairs at 6.05 Å", "energy_meV_per_magnetic_atom": -9.4}, {"order": "spins opposed in none of the Fe1–Fe2 pairs at 4.70 Å, all of the Fe1–Fe1 pairs at 5.72 Å, all of the Fe2–Fe2 pairs at 5.81 Å and half of the Fe1–Fe2 pairs at 6.05 Å", "energy_meV_per_magnetic_atom": -9.1}, {"order": "parallel spins", "energy_meV_per_magnetic_atom": 0}]}, "ground_state": {"method": "r²SCAN+U", "program": "dft", "energy_above_hull_meV_per_atom": 0}, "notes_on_the_results": {"notes": ["By their coarse meshes of k-points, the list's energies can be several meV off.", "Spins are parallel out to 4.70 Å, and opposed in all of the Fe1–Fe1 pairs at 5.72 Å and in all of the Fe2–Fe2 pairs at 5.81 Å. The spins form alternating (1 0 −1) layers, 3.5 Å apart.", "This is the lowest state found from 19 collinear starts. The list's distances and energies, per Fe, are from rougher runs with fewer k-points, on the structure relaxed from parallel spins. With the full k-points, and relaxed only where that promised a gain, this state lies 11.0 meV per Fe below parallel spins. Relaxing this order promised next to no gain, so its structure is the one to which the parallel start relaxed. The list leaves out further states, from −8.3 up."]}}